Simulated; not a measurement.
{"formula": "SiC", "space_group": "F-43m", "property": "the elastic constants, and the bulk, shear and Young's moduli", "method": {"name": "small strains, starting from the crystal as relaxed in AM05", "program": "VASP 6.6.1", "run_in": "AM05", "as_run": ["VASP strained the relaxed crystal, in AM05."], "in_general": "The cell is strained slightly along each independent direction, its atoms are relaxed, and the elastic constants are read from the stresses, in the ground state's own method and magnetic order. The moduli are Hill's means for a dense polycrystal at 0 K. They say how a perfect crystal gives at first, and nothing of when it yields or breaks. Our DFT code, VASP or ABINIT gives the forces and stresses, and our own scripts fit the constants to them. Outside our DFT code they also relax the atoms, and they correct VASP's stress for its cutoff."}, "notes": ["VASP strained the relaxed crystal, in AM05."], "values": {"bulk_modulus_in_GPa": 221, "shear_modulus_in_GPa": 187, "Young's_modulus_in_GPa": 437}, "structure": {"cell": {"a": 4.356}, "sites": [["Si", "4a", 0, 0, 0], ["C", "4c", 0.25, 0.25, 0.25]], "relaxed_in": "AM05", "starting_structure": "a measured one from the Crystallography Open Database"}, "notes_on_the_results": {"notes": ["Elastic constants in GPa (atoms relaxed under strains of about 1%): C₁₁ = 389, C₁₂ = 137, C₄₄ = 244.", "A polycrystal, by Hill's mean: bulk modulus 221 GPa, shear modulus 187 GPa, Young's modulus 437 GPa, Poisson's ratio 0.17."]}, "run_times": {"this_calculation": ["The learned potential PET-OMat, finite-difference Hessian to precondition DFT's relaxation, 2 runs (2 atoms): 7 to 8 s each on 4 vCPUs (AMD EPYC).", "VASP, AM05 relaxation in a fixed cell for the elastic constants, 2 runs (2 atoms, 10×10×10 k-mesh, 2 steps): 12 to 17 s each on 16 vCPUs (AMD EPYC).", "Together these used 8.7 vCPU-minutes."]}}